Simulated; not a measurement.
{"formula": "Co8MnS8", "space_group": "Fm-3m", "property": "plasma frequency and Fermi velocity", "method": {"name": "r²SCAN", "program": "The DFT code and BoltzTraP2 26.3.1", "known_error": "In our tests on 28 metals, its plasma frequencies missed the measured ones by 13% in the median and were mostly too high, most of all in the magnets Fe and FeSn, at 1.7 and 2.6 times the measured."}, "notes": ["BoltzTraP2 interpolated the bands from 196 irreducible k-points. The sums over the Fermi surface are at 300 K, without spin–orbit coupling, averaged over magnetic domains. The plasma frequency is Drude's, unscreened. All electrons are taken to have one mean free path λ, which isn't calculated. Correlations that make electrons heavier are left out.", "These are the figures of the magnetic order that is given, and can change much with that order.", "The remaining notes are on the crystal's structure and ground state.", "r²SCAN can give a metal moments that are too large, or that the real one lacks, and can choose the wrong order.", "r²SCAN puts the magnetic metals Cr, Fe and Co too low in energy beside many of their compounds, so this crystal's energy above the hull may be too high."], "caution": "The crystal's structure or ground state is in some doubt; see the notes after the results.", "structure": {"cell": {"a": 10.014}, "sites": [["Co", "32f", 0.3738, 0.3738, 0.3738], ["Mn", "4a", 0, 0, 0], ["S", "8c", 0.25, 0.25, 0.25], ["S", "24e", 0.2473, 0, 0]], "relaxed_in": "r²SCAN", "starting_structure": "a guess, made by putting other elements into another crystal's structure, and relaxing or resizing it with learned potentials"}, "values": {"plasma_frequency_eV": 1.53, "rms_fermi_velocity_1e5_m_per_s": 1.7, "resistivity_times_mean_free_path_1e-16_ohm_m2": 39.1, "spin_polarisation_of_current_percent": 29}, "ground_state": {"method": "r²SCAN", "program": "dft", "energy_above_hull_meV_per_atom": 115, "magnetic_order": "ferrimagnetic"}, "notes_on_the_results": {"notes": ["The mean plasma frequency is 1.23 eV for the majority spin and 0.91 eV for the minority spin, which add in squares. In these sums the two spins have 0.20 and 0.26 states per eV and atom, with root-mean-square velocities of 2.06 and 1.34 × 10⁵ m/s. With one relaxation time, the current's spin polarisation is 29%, in favour of the majority spin.", "The remaining notes are on the crystal's structure and ground state.", "In its magnetic order, a distortion shifts atoms by up to 0.02 Å, which is averaged out in the structure that is given."]}, "run_times": {"this_property": ["r²SCAN single point with band energies, 5 runs (17 atoms, 432 k-points, spin-polarised): from 23 s (bands at 40 k-points) to 2.1 min (bands at 320 k-points) on 16 vCPUs, summing to 6.2 min.", "BoltzTraP2, band interpolation and Boltzmann transport, 3 runs (17 atoms): from 4 s (16 bands, 84 irreducible k-points) to 6 s (15 bands, 196 irreducible k-points) on 4 vCPUs (AMD EPYC), summing to 15 s.", "Together these used 1.7 vCPU-hours."]}}